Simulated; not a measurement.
{"formula": "YPd2Sb", "space_group": "Fm-3m", "property": "core-level binding energy in X-ray photoemission", "of": {"line": "Pd 3d5/2"}, "method": {"name": "HSE06 without the valence electrons' spin–orbit coupling, with a core electron lifted to the Fermi level on one atom in a supercell of 32 atoms, and the valence electrons relaxed (ΔSCF)", "program": "dft", "known_error": "In our tests without moments, this calculation in HSE06 put 15 measured lines of elements past Ti too low by 0.4 to 2.8 eV, so only differences between one element's crystals should be set against measurements."}, "notes": ["The energies are the calculation's own, with no measured line to set their scale. In the supercell, the DFT code's search for a lower state of the electrons was off. Satellites, vibrations and surfaces are left out."], "structure": {"cell": {"a": 6.773}, "sites": [["Y", "4a", 0, 0, 0], ["Pd", "8c", 0.25, 0.25, 0.25], ["Sb", "4b", 0.5, 0.5, 0.5]], "relaxed_in": "r²SCAN", "starting_structure": "a calculated one from the Materials Cloud three-dimensional crystals database, as copied in the data set Massive Atomic Diversity"}, "values": {"binding_energy_from_the_fermi_level_eV": 334.34, "counted_from": "the Fermi level"}, "ground_state": {"method": "r²SCAN", "program": "dft", "energy_above_hull_meV_per_atom": 120, "magnetic_order": "none"}, "notes_on_the_results": {"notes": ["The same calculation in plain r²SCAN gives 336.55 eV. Part of that difference is the core's own, and alike in all of the element's crystals."]}, "run_times": {"this_property": ["HSE06 single point (4 atoms, 8×8×8 k-mesh): 17 s on 16 vCPUs (AMD EPYC).", "HSE06 ΔSCF core-level binding energy from a ground state and a spin-polarised core-hole run (32 atoms, 4×4×4 k-mesh): 15 min on 32 vCPUs (AMD EPYC).", "r²SCAN single point (4 atoms, 8×8×8 k-mesh): 4 s on 4 vCPUs (AMD EPYC).", "r²SCAN ΔSCF core-level binding energy from a ground state and a spin-polarised core-hole run (32 atoms, 4×4×4 k-mesh): 68 s on 16 vCPUs (AMD EPYC).", "Together these used 8.4 vCPU-hours."]}}